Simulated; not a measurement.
{"formula": "Sc4Nb2In3N3", "space_group": "C2/c", "property": "electric field gradients and quadrupole couplings", "method": {"name": "r²SCAN", "program": "dft", "known_error": "In our tests on 74 crystals, 83 quadrupole couplings of various elements lay typically 10% from the measured ones, and within 25% four times in five, though small ones can be far off."}, "notes": ["The gradients are for atoms at rest. Vzz is the tensor's principal value of largest size. A coupling is the size of eQVzz/h, for the isotope's tabulated quadrupole moment Q (Stone, IAEA, INDC(NDS)-0833, 2021). A site's number counts its element's sites in the structure's order.", "Spin–orbit coupling is left out, which can move the gradients at and beside In. In our tests it moved some heavy elements' by next to nothing, and Bi's in Bi₂Se₃ by over half."], "values": {"sites": {"Sc1": {"Vzz_1e21_V_per_m2": 1.49, "asymmetry": 0.08, "isotope": "45Sc", "quadrupole_coupling_size_MHz": 7.93, "highest_NQR_line_MHz": 1.7}, "Sc2": {"Vzz_1e21_V_per_m2": 1.46, "asymmetry": 0.21, "isotope": "45Sc", "quadrupole_coupling_size_MHz": 7.75, "highest_NQR_line_MHz": 1.65}, "Nb": {"Vzz_1e21_V_per_m2": 5.22, "asymmetry": 0.38, "isotope": "93Nb", "quadrupole_coupling_size_MHz": 40.4, "highest_NQR_line_MHz": 6.65}, "In1": {"Vzz_1e21_V_per_m2": -25.7, "asymmetry": 0.19, "Vzz_axis": "at 90° to its shortest bond (to In)", "isotope": "115In", "quadrupole_coupling_size_MHz": 480, "highest_NQR_line_MHz": 79.7}, "In2": {"Vzz_1e21_V_per_m2": -25.4, "asymmetry": 0.19, "Vzz_axis": "at 90° to its shortest bond (to In)", "isotope": "115In", "quadrupole_coupling_size_MHz": 473, "highest_NQR_line_MHz": 78.7}, "N1": {"Vzz_1e21_V_per_m2": -0.34, "asymmetry": 0.77, "isotope": "14N", "quadrupole_coupling_size_MHz": 0.166, "highest_NQR_line_MHz": 0.156}, "N2": {"Vzz_1e21_V_per_m2": 0.31, "asymmetry": 0.46, "isotope": "14N", "quadrupole_coupling_size_MHz": 0.154, "highest_NQR_line_MHz": 0.133}}}, "structure": {"cell": {"a": 9.715, "b": 5.651, "c": 14.728, "beta": 102.52}, "sites": [["Sc", "8f", 0.1113, 0.0803, 0.0836], ["Sc", "8f", 0.221, 0.0849, 0.4164], ["Nb", "8f", 0.0581, 0.418, 0.9265], ["In", "4e", 0, 0.8942, 0.25], ["In", "8f", 0.1567, 0.4248, 0.2497], ["N", "4c", 0.25, 0.25, 0], ["N", "8f", 0.0848, 0.2446, 0.4999]], "relaxed_in": "r²SCAN", "starting_structure": "a calculated one from the Open Quantum Materials Database"}, "ground_state": {"method": "r²SCAN", "program": "dft", "energy_above_hull_meV_per_atom": 47, "magnetic_order": "none"}, "notes_on_the_results": {"notes": ["By Löwdin's projections, In1's p orbital along the axis of Vzz holds 1.08 electrons, and the two across it 0.65 each on average; In2's p orbital along the axis of Vzz holds 1.08 electrons, and the two across it 0.65 each on average. These counts move charge from anions to cations, so they compare only between sites with like neighbours, and to about 0.03 electron. In our tests such counts followed large changes of a gradient, but not always those of about 10%.", "At Sc1, Sc2, Nb, N1 and N2, a coarser mesh of k-points may change the gradient by up to a quarter, or by 0.04 × 10²¹ V/m² where it is small."]}, "run_times": {"this_property": ["r²SCAN single point with electric field gradients, 2 runs (24 atoms): 17 s (243 k-points) and 55 s (576 k-points) on 16 vCPUs.", "r²SCAN single point (24 atoms, 243 k-points): 23 s on 16 vCPUs (AMD EPYC).", "Together these used 25 vCPU-minutes."]}}